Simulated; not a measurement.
{"formula": "Sr2FeTiO6", "space_group": "P4/mmm", "property": "relaxed structure and formation energy", "method": {"name": "r²SCAN+U (U = 2.5 eV on Fe and 1.4 eV on Ti)", "program": "dft", "known_error": "On oxides and halides with a U in our tests, it missed measured formation enthalpies by 0.03 eV per atom and volumes by 1% on average. Its competing phases and elements may have used any of our builds. Put on one zero, their energies agreed within 0.13 meV per atom in nine of ten, but about one magnetic run in fifty ended in another state."}, "notes": ["The hull is built from a list of measured and predicted phases of these elements, in the same method. Most of those were relaxed by a learned potential and then loosely by DFT, which in a few left the potential's cell as it was.", "The energies of the metals with a U, and of O₂, F₂ and Cl₂, each have a shift that is fitted to measured formation enthalpies.", "A label such as O1 counts that element's sites, in the structure's order.", "The formation energy is relative to fcc Sr (ferromagnetic in r²SCAN, unlike the real metal; the moments lower that metal by about 8 meV per Sr atom), Fe's fitted energy, Ti's fitted energy and O₂'s fitted energy.", "The relaxed crystal is itself among the listed phases, one from the Materials Project.", "In our tests on oxides, the gap in r²SCAN with a U missed measured ones by 0.5 eV on average, and was about as often too wide as too narrow.", "r²SCAN+U can choose the wrong magnetic order, or give one to a crystal that really has none."], "caution": "Some of these results are doubtful; see the notes after them.", "structure": {"cell": {"a": 3.89, "c": 7.729}, "sites": [["Sr", "2g", 0, 0, 0.2444], ["Fe", "1c", 0.5, 0.5, 0], ["Ti", "1d", 0.5, 0.5, 0.5], ["O", "2e", 0, 0.5, 0.5], ["O", "2f", 0, 0.5, 0], ["O", "2h", 0.5, 0.5, 0.2464]], "relaxed_in": "r²SCAN+U (U = 2.5 eV on Fe and 1.4 eV on Ti)", "before_relaxation": {"source": "a calculated one from the Materials Project", "space_group": "P4/mmm", "cell": {"a": 3.937, "c": 7.84}, "sites": [["Sr", "2g", 0, 0, 0.2447], ["Fe", "1c", 0.5, 0.5, 0], ["Ti", "1d", 0.5, 0.5, 0.5], ["O", "2e", 0, 0.5, 0.5], ["O", "2f", 0, 0.5, 0], ["O", "2h", 0.5, 0.5, 0.2501]]}}, "values": {"formation_energy_eV_per_atom": -2.839, "energy_above_hull_meV_per_atom": 8, "band_gap_eV": 0.18, "gap_is_direct": false, "least_direct_gap_eV": 0.45, "density_g_per_cm3": 5.32, "volume_Å3_per_atom": 11.69, "magnetic_order": "ferromagnetic", "kind_of_order_is_decided_in_this_method": null, "net_moment_μB_per_formula_unit": 4.0, "dimensions_of_bonding": 3, "is_polar": false, "nearest_neighbours_Å": {"Fe–O": 1.9, "Ti–O": 1.94, "Sr–O": 2.71}, "neighbours": {"Sr": "12 O (4 at 2.71, 4 at 2.75 and 4 at 2.77 Å) [SrO₁₂ cuboctahedron]", "Fe": "6 O (2 at 1.90 and 4 at 1.94 Å) [FeO₆ octahedron]", "Ti": "6 O (4 at 1.94 and 2 at 1.96 Å) [TiO₆ octahedron]", "O1": "2 Ti at 1.94 Å (180° apart) and 4 Sr at 2.77 Å", "O2": "2 Fe at 1.94 Å (180° apart) and 4 Sr at 2.71 Å", "O3": "1 Fe at 1.90 Å, 1 Ti at 1.96 Å (Fe–O–Ti 180°) and 4 Sr at 2.75 Å"}, "shortest_distances_of_other_pairs_Å": {"Sr–Fe": 3.34, "Sr–Ti": 3.39, "Sr–Sr": 3.78, "Fe–Ti": 3.86, "Fe–Fe": 3.89, "Ti–Ti": 3.89}, "lowest_mixture_of_other_formulas": [{"formula": "SrFeO3", "space_group": "Pm-3m", "share_of_atoms": 0.5, "formation_energy_eV_per_atom": -2.236, "structure_is_from": "the Materials Project"}, {"formula": "SrTiO3", "space_group": "I4/mcm", "share_of_atoms": 0.5, "formation_energy_eV_per_atom": -3.459, "structure_is_from": "the Materials Project"}], "energy_above_that_mixture_meV_per_atom": 8}, "notes_on_the_results": {"notes": ["A learned potential took the first steps in at least one of the crystal's relaxations, and DFT finished the one that gave this structure. The crystal may be unstable against a distortion of lower symmetry.", "Through its 12 O, Sr shares faces with 6 Sr, 4 Fe and 4 Ti, and corners with 12 Sr. Through its 6 O, Fe shares faces with 8 Sr, and corners with 4 Fe (Fe–O–Fe 180°) and 2 Ti. Through its 6 O, Ti shares faces with 8 Sr, and corners with 2 Fe and 4 Ti (Ti–O–Ti 180°).", "Another structure of this formula, one from the Materials Project in space group Cmmm, lies 1 meV per atom above the crystal, which counts as a tie, and has nearly the same volume.", "A distortion to a lower symmetry shifts atoms by up to 0.03 Å, which is averaged out in the structure that is given. Before that averaging, half of Fe has 6 O (2 at 1.88 and 4 at 1.91 Å) and half has 6 O (2 at 1.93 and 4 at 1.98 Å). Without that distortion it may have no gap.", "Occupations of the d shells' natural orbitals, out of 1 for each spin, with U = 2.5 eV on Fe and 1.4 eV on Ti: half of Fe, majority 1.00, 0.99 × 2, 0.82, 0.77 and minority 0.36, 0.32, 0.19 × 2, 0.18; half of Fe, majority 1.00 × 3, 0.93 × 2 and minority 0.27, 0.25, 0.14 × 3; Ti, majority 0.29 × 2, 0.19 × 2, 0.18 and minority 0.29, 0.28, 0.18 × 3.", "The electrons with a U may settle in several states, and this is the lowest that a search found in this cell.", "Both edges of the gap belong to the majority spin. Its gap is called direct or indirect in the zone of the magnetic cell, which is twice as large as the crystal's primitive cell and folds its bands.", "The search for the ground state also went on from the structure and moments of another calculation of this crystal, which had ended lower than its usual starts, and whose times aren't counted here. That calculation began from its own structure, in space group I4/mmm, which may have been a measured one.", "An antiferromagnet with a longer period may be lower."]}, "run_times": {"relaxation_and_ground_state": ["r²SCAN+U single point, 20 runs (spin-polarised): from 6 s (10 atoms, 75 k-points, light settings) to 30 s (20 atoms, 144 k-points, light settings) on 4 vCPUs (AMD EPYC), summing to 4.5 min.", "r²SCAN+U single point, 17 runs (spin-polarised): from 5 s (20 atoms, 32 k-points, light settings) to 51 s (40 atoms, 196 k-points) on 16 vCPUs, summing to 4.7 min.", "r²SCAN+U search for the lowest filling of the orbitals, 2 runs (10 atoms, spin-polarised, light settings): 5 s (18 k-points) and 5 s (32 k-points) on 4 vCPUs (AMD EPYC).", "r²SCAN+U search for the lowest filling of the orbitals (20 atoms, 16 k-points, spin-polarised, light settings): 6 s on 16 vCPUs (Intel Xeon).", "r²SCAN+U relaxation, 7 runs (spin-polarised): from 12 s (10 atoms, 300 k-points, 5 steps) to 2.8 min (20 atoms, 100 k-points, 11 steps) on 16 vCPUs, summing to 5.0 min.", "r²SCAN+U single point (10 atoms, 216 k-points, light settings): 9 s on 4 vCPUs (AMD EPYC).", "r²SCAN+U single point with band energies, 3 runs (20 atoms, 200 k-points, spin-polarised): from 19 s (bands at 32 k-points) to 51 s (bands at 26 k-points) on 16 vCPUs (Intel Xeon), summing to 98 s.", "Together these used 3.4 vCPU-hours."]}}